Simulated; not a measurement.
{"formula": "InHfTaO6", "space_group": "P-31c", "property": "effective masses", "method": {"name": "r²SCAN without spin–orbit coupling or phonons, as the bare bands' conductivity masses, averaged over each edge's carriers at 300 K", "program": "The DFT code and BoltzTraP2 26.3.1", "known_error": "In our tests against HSE06 with spin–orbit coupling, r²SCAN's mean masses were 8% off for the electrons of 12 semiconductors and 13% off for the holes of nine, which were mostly too light."}, "notes": ["A carrier's mass is the harmonic mean over directions.", "The distance to the next band is the least at one k-point, among the states within 0.1 eV of the edge.", "Coordinates of k are in the reciprocal axes of the conventional cell.", "The remaining notes are on the crystal's structure and ground state.", "In a wide-gap oxide of Ti, V, Nb, Ta, Mo or W, the gap in r²SCAN is typically 0 to 15% below the measured edge of absorption, by our tests."], "values": {"electron_mass_mₑ": 0.84, "electron_masses_by_direction_mₑ": {"in the ab plane": 0.78, "along c": 0.99}, "electron_density_of_states_mass_mₑ": 1.3, "effective_density_of_conduction_states_at_300_K_per_cm3": 3.8e+19, "conduction_bottom_at": "near k = (0.33, 0.33, 0.49)", "distance_to_the_next_conduction_band_eV": 0.68, "hole_mass_mₑ": 2.3, "hole_masses_by_direction_mₑ": {"in the ab plane": 7.6, "along c": 0.98}, "hole_density_of_states_mass_mₑ": 6.9, "effective_density_of_valence_states_at_300_K_per_cm3": 4.6e+20, "valence_top_at": "Γ", "distance_to_the_next_valence_band_eV": 0.0}, "structure": {"cell": {"a": 5.307, "c": 9.105}, "sites": [["In", "2b", 0, 0, 0], ["Hf", "2c", "1/3", "2/3", 0.25], ["Ta", "2d", "2/3", "1/3", 0.25], ["O", "12i", 0.013, 0.3541, 0.6331]], "relaxed_in": "r²SCAN", "starting_structure": "a calculated one from the Alexandria database"}, "ground_state": {"method": "r²SCAN", "program": "dft", "energy_above_hull_meV_per_atom": 98, "magnetic_order": "none"}, "run_times": {"this_property": ["r²SCAN single point with band energies, 2 runs (18 atoms, 48 k-points): 9 s (bands at 2 k-points) and 22 s (bands at 40 k-points) on 4 vCPUs.", "r²SCAN single point with band energies, 4 runs (18 atoms, 48 k-points): from 11 s to 26 s (both of those: bands at 320 k-points) on 16 vCPUs (AMD EPYC), summing to 72 s.", "BoltzTraP2, band interpolation and Boltzmann transport (18 atoms, 7 bands, 513 irreducible k-points): 10 s on 4 vCPUs (AMD EPYC).", "Together these used 22 vCPU-minutes."]}}